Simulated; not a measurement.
{"film": "amorphous In–Zn oxide (In:Zn = 1:1)", "defect": "an oxygen vacancy", "method": "Plane-wave PAW DFT in VASP 6.6.1, with the potentials In_d, Ga_d_GW, Zn, O and H, at 450 eV, in a periodic amorphous cell of about 72 metal atoms, made self-consistent at the one k-point (¼, ¼, ¼). Each run begins with a rough one in PBEsol, which in a charged cell gives a BRMIX warning, as it starts from neutral atoms. Every run is a single point at a structure that r²SCAN relaxed in our DFT code, in a cell that a learned potential had quenched. A defect's structure is a minimum from a search about one site. It needn't be the lowest there, nor its charge the stable one. The cell has one defect for about 100 O, and a uniform background cancels any charge. Its O are matched to the perfect film's by the least movement, which also names any vacant site, and a distance from the defect is from the nearest of that site and its H. r²SCAN and LAK are meta-GGAs, and HSE06 is a screened hybrid. A quadrupole coupling, as NMR sees it, is C_Q = eQV_zz/h, where V_zz is the largest principal value in size of the electric field gradient at the nucleus, with the atoms at rest and no spin. η is that tensor's asymmetry, from 0 to 1, and near 1 the sign of C_Q means little. Q is 2.85783 for ²H, −25.58 for ¹⁷O, 772 for ¹¹⁵In, 107 for ⁷¹Ga and 122 for ⁶⁷Zn, in mb (Pyykkö, Mol. Phys. 116, 1328, 2018), the last good to 8%. The cores are frozen, so their polarisation is left out. The atoms described are any H, any hydroxyl's O, the nearest metal to any H on metal and, where electrons are trapped, the nearby metal or pair of metals whose spheres gain most s electrons in r²SCAN. Beside an H, those must also match the metals that hold the electrons in our DFT code. If that leaves no O or no metal, the most changed one is added, which is that within 4 Å whose 1s level the defect moves most, up or down. In, Ga and Zn count as bonded to O within 2.65, 2.35 and 2.5 Å, and to H within 2.45, 2.2 and 2.25, and H to O within 1.3.", "film's_making": "The film is modelled by 7 cubic, periodic and stoichiometric cells of 162 atoms, with no surface and no hydrogen of their own. A learned potential cooled each from a melt, at 10 K/ps from 1,900 to 700 K, at no pressure. 5 more of this film's cells were dropped for beginning to crystallise. r²SCAN relaxed the cells to zero pressure, though a cube keeps a shear stress of about 1 GPa, and aged them: it put a vacancy (neutral, and +2) or a proton at each O, or a hydride beside each metal atom, relaxed, undid that and relaxed again, and kept any form that was over 0.04 eV lower with no O–O or metal–metal bond. A wider search can still find lower ones. A sputtered or ALD film isn't made so, and its structure may differ.", "known_errors": "Against PySCF's r²SCAN with all electrons in 11 small molecules, the gradients at In, Ga and Zn were on average 10 to 12% too small with the usual potentials, and 2 to 4% with semicore ones, which free the next s and p shells. With either they were about 4% too small at O, and 3% too large at H. In four cells of amorphous InGaZnO₄, semicore potentials raised In's by 10%, Ga's by 9% and Zn's by 4%. No value here is corrected for that. In five defects' cells with the usual potentials, a cutoff of 600 eV or four k-points moved an element's in r²SCAN by under 1% on average. No larger cell was tried, and no second code has repeated a film.", "lab_check": "Against seven measured couplings of Zn, Ga and O in crystalline oxides and hydroxides, r²SCAN's median miss was 20%, which misses our bar of 15%, LAK's 20% and HSE06's 18%. r²SCAN's were 20 to 26% too small at three Ga, 43% at the one Zn, and up to 17% too large at three O. With semicore potentials, which we tried afterwards, its median miss was 18%. We found none at In or H, or in a film.", "series": "Quadrupole couplings: oxygen vacancies in amorphous In–Zn oxide (In:Zn = 1:1)", "cell": {"name": "cell 7, site 131", "atoms_with_no_defect": "In36 Zn36 O90", "side_Å": 12.81, "film's_density_g/cm³": 6.32}, "charge": "+2", "metals_about_the_vacant_site_in_the_perfect_film": "In3Zn", "atoms_within_4_Å_of_the_defect_or_described_below,_by_their_numbers_in_this_cell,_xyz_in_Å": "the vacant site: 0.00 0.00 0.00; Zn 40: -1.26 1.17 -0.36; O 109: 1.90 0.21 0.60; O 100: 0.09 0.56 -2.07; In 5: 0.62 -0.65 2.29; O 114: 0.43 -2.36 -0.81; O 145: -2.36 -0.22 -1.08; In 28: -0.80 -1.42 -2.11; In 24: 2.13 0.66 -1.48; O 153: -0.65 2.89 0.29; Zn 57: 2.41 -1.75 0.27; O 121: -2.59 0.86 1.32; O 117: -1.35 -1.82 2.25; O 126: 1.29 -2.55 1.73; In 25: -0.55 -3.21 0.78; In 10: -3.14 -1.18 0.83; O 135: 2.78 -1.41 -1.67; O 157: -0.39 0.76 3.44; O 134: 2.03 2.71 -1.31; In 3: 1.47 3.34 0.51; O 113: -2.42 -2.89 -0.15; O 86: 2.01 2.59 2.28", "about_this_form": ["The film doesn't go back once this defect is undone, so its changes include a lasting rearrangement."], "nuclei": [{"nucleus": "¹⁷O of atom 114", "is": "the most changed O within 4 Å", "neighbours_(and_how_many_O_each_metal_has)": "In at 2.02 Å (5 O), In at 2.05 Å (5 O), Zn at 2.09 Å (5 O), Zn at 2.33 Å (5 O)", "from_the_defect_Å": 2.54, "in_the_perfect_film": "Zn at 1.95 Å (4 O), Zn at 1.98 Å (4 O), In at 2.17 Å (5 O), In at 2.21 Å (6 O)", "moved_from_there_Å": 0.93, "in_the_perfect_film_in_r²SCAN": {"C_Q_MHz": 3.05, "η": 0.87}, "C_Q_MHz": {"r²SCAN": 2.77, "LAK": 2.46, "HSE06": 3.07}, "η": {"r²SCAN": 0.64, "LAK": 0.71, "HSE06": 0.59}}, {"nucleus": "⁶⁷Zn of atom 40", "is": "the most changed metal within 4 Å", "neighbours": "O at 1.91, 1.94, 2.16 and 2.26 Å; nearest metal Zn at 2.87 Å", "from_the_defect_Å": 1.75, "in_the_perfect_film": "O at 1.93, 1.93, 1.95 and 2.00 Å; nearest metal Zn at 2.86 Å", "moved_from_there_Å": 0.56, "in_the_perfect_film_in_r²SCAN": {"C_Q_MHz": 16.9, "η": 0.45}, "C_Q_MHz": {"r²SCAN": 43.9, "LAK": 44.8, "HSE06": 44.4}, "η": {"r²SCAN": 0.77, "LAK": 0.76, "HSE06": 0.83}}], "other_atoms_within_4_Å": {"columns": "the atom (and its neighbours), its distance from the defect in Å, C_Q in MHz in the perfect film in r²SCAN, the same here in r²SCAN, LAK and HSE06, and η here in r²SCAN", "rows": ["O 109 (In3Zn) 2.00 2.24 -2.90 -2.87 -3.06 0.31", "O 100 (In3Zn, was In4) 2.15 1.52 1.13 1.04 1.24 0.99", "In 5 (5 O, was 6 O) 2.46 253 370 365 390 0.53", "O 145 (In2Zn2) 2.60 5.25 -1.67 -1.64 -1.57 0.49", "In 28 (5 O, was 6 O) 2.66 -175 -316 -315 -334 0.73", "In 24 (5 O, was 6 O) 2.68 281 -190 -189 -201 0.75", "O 153 (InZn3) 2.98 -1.96 -2.81 -2.75 -2.87 0.35", "Zn 57 (5 O, was 4 O) 2.99 -16.1 18.2 18.7 18.4 0.72", "O 121 (In3Zn) 3.03 -1.61 -1.36 -1.30 -1.43 0.93", "O 117 (In4, was In3) 3.20 4.61 1.64 1.65 1.64 0.73", "O 126 (In2Zn2) 3.34 1.70 -2.87 -2.75 -2.98 0.88", "In 25 (5 O) 3.34 -77 -99 -98 -107 0.70", "In 10 (6 O) 3.45 228 -268 -264 -282 0.71", "O 135 (In2Zn2) 3.53 1.62 3.08 2.89 3.29 0.53", "O 157 (In3Zn) 3.55 -2.83 -2.59 -2.41 -2.76 0.42", "O 134 (In3) 3.63 5.79 5.87 5.48 6.15 0.19", "In 3 (4 O) 3.68 289 304 300 322 0.74", "O 113 (In3, was In4) 3.77 -3.13 3.28 3.01 3.49 0.28", "O 86 (In2Zn, was In3Zn) 3.99 2.83 5.18 4.80 5.44 0.33"]}, "run_times": ["r²SCAN ground state, with core levels and field gradients, in VASP, 2 runs (161 to 162 atoms): 746 to 1,091 s each on 16 vCPUs (AMD EPYC, Intel Xeon).", "LAK ground state, with core levels and field gradients, in VASP (161 atoms): 672 s on 16 vCPUs (Intel Xeon).", "HSE06 ground state, with core levels and field gradients, in VASP (161 atoms): 2,635 s on 16 vCPUs (AMD EPYC)."]}